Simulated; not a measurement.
{"formula": "CaIrZnAl", "space_group": "C2/m", "property": "relaxed structure and formation energy", "method": {"name": "r²SCAN", "program": "our DFT code", "known_error": "On alloys and other crystals with few anions or none in our tests, it missed measured formation enthalpies by 0.05 eV per atom and volumes by 1.5% on average. Its competing phases and elements may have used any of our builds. Put on one zero, their energies agreed within 0.13 meV per atom in nine of ten, but about one magnetic run in fifty ended in another state."}, "notes": ["A learned potential took the relaxation's first steps, and DFT finished it. No distortion of lower symmetry was looked for, except any that an order of spins or orbitals brings, so the crystal may be unstable against one.", "The values with spin–orbit coupling rest on a further run, with no atom moved. All the others leave it out. In our tests on six compounds, our DFT code and VASP differed by 0.01 eV per atom on average in the coupling's effect on the formation energy.", "The hull is built from a list of measured and predicted phases of these elements, in the same method. Most of those were relaxed by a learned potential and then loosely by DFT, which in a few left the potential's cell as it was.", "In our tests the cohesive energies of 22 transition metals missed by 0.4 eV per atom on average, and a compound carries its elements' errors in proportion.", "The states at the Fermi level are averaged over about 0.1 eV.", "The formation energy is relative to fcc Ca, fcc Ir, hcp Zn and fcc Al.", "Our list of phases has no other structure of this formula, so none was compared."], "values": {"formation_energy_eV_per_atom": -0.588, "energy_above_hull_meV_per_atom": 72, "cohesive_energy_eV_per_atom": 4.16, "band_gap_eV": 0.0, "states_at_fermi_level_per_eV_per_atom": 0.5, "unenhanced_sommerfeld_coefficient_mJ_per_K2_per_mol_of_atoms": 1.17, "density_g_per_cm3": 6.87, "volume_Å3_per_atom": 19.61, "magnetic_order": "none", "formation_energy_with_spin_orbit_eV_per_atom": -0.575, "band_gap_with_spin_orbit_eV": 0.0, "states_at_fermi_level_with_spin_orbit_per_eV_per_atom": 0.49, "dimensions_of_bonding": 3, "is_polar": false, "nearest_neighbours_Å": {"Ir–Al": 2.49, "Ir–Zn": 2.57, "Ca–Ir": 2.95}, "neighbours": {"Ca": "3 Ir (1 at 2.95 and 2 at 3.11 Å), 5 Zn (2 at 3.22, 1 at 3.26 and 2 at 3.40 Å), 5 Al (1 at 3.22, 2 at 3.28 and 2 at 3.43 Å) and 2 Ca at 3.79 and 3.88 Å", "Ir": "3 Al (2 at 2.49 and 1 at 2.50 Å), 3 Zn (1 at 2.57 and 2 at 2.58 Å) and 3 Ca (1 at 2.95 and 2 at 3.11 Å)", "Zn": "3 Ir (1 at 2.57 and 2 at 2.58 Å), 1 Al at 2.78 Å, 2 Zn at 2.83 Å and 5 Ca (2 at 3.22, 1 at 3.26 and 2 at 3.40 Å)", "Al": "3 Ir (2 at 2.49 and 1 at 2.50 Å), 1 Zn at 2.78 Å, 2 Al at 2.82 Å and 5 Ca (1 at 3.22, 2 at 3.28 and 2 at 3.43 Å)"}, "lowest_mixture_of_other_formulas": [{"formula": "CaZn2", "space_group": "Imma", "share_of_atoms": 0.375, "formation_energy_eV_per_atom": -0.318, "structure_is_from": "the Materials Project"}, {"formula": "CaIrAl", "space_group": "P4/nmm", "share_of_atoms": 0.375, "formation_energy_eV_per_atom": -0.751, "structure_is_from": "our own calculations"}, {"formula": "IrAl", "space_group": "Pm-3m", "share_of_atoms": 0.25, "formation_energy_eV_per_atom": -1.037, "structure_is_from": "the Materials Project"}], "energy_above_that_mixture_meV_per_atom": 72}, "structure": {"cell": {"a": 10.578, "b": 4.073, "c": 7.284, "beta": 90.26}, "sites": [["Ca", "4i", 0.0562, 0, 0.247], ["Ir", "4i", 0.2221, 0, 0.7422], ["Zn", "4i", 0.3346, 0, 0.0559], ["Al", "4i", 0.3318, 0, 0.4382]], "relaxed_in": "r²SCAN", "before_relaxation": {"source": "a calculated one from the Open Quantum Materials Database", "space_group": "C2/m", "cell": {"a": 10.532, "b": 4.093, "c": 7.305, "beta": 90.08}, "sites": [["Ca", "4i", 0.0594, 0, 0.2484], ["Ir", "4i", 0.2199, 0, 0.7417], ["Zn", "4i", 0.3441, 0, 0.0528], ["Al", "4i", 0.3363, 0, 0.4401]]}}, "notes_on_the_results": {"notes": ["No lower state came from starting with parallel or opposed spins."]}, "run_times": {"relaxation_and_ground_state": ["The learned potential PET-MAD, first guess at the structure, which DFT may not use (8 atoms): 15 s on 4 vCPUs (AMD EPYC).", "Our DFT code, r²SCAN single point, 9 runs (8 atoms): from 9 s (72 k-points, spin-polarised) to 32 s (225 k-points, spin-polarised, light settings) on 4 vCPUs (AMD EPYC), summing to 2.6 min.", "Our DFT code, r²SCAN single point, 5 runs: from 10 s (8 atoms, 540 k-points) to 14 s (16 atoms, 120 k-points, spin-polarised, light settings) on 16 vCPUs (AMD EPYC), summing to 60 s.", "Our DFT code, r²SCAN relaxation (8 atoms, 240 k-points, 5 steps): 12 s on 16 vCPUs (AMD EPYC).", "Our DFT code, r²SCAN single point with band energies (8 atoms, 288 k-points, bands at 377 k-points): 10 s on 16 vCPUs (AMD EPYC).", "Our DFT code, r²SCAN single point with density of states (8 atoms, 108 k-points, 864-point k-mesh for the density of states): 11 s on 16 vCPUs (AMD EPYC).", "Our DFT code, r²SCAN+SOC single point with density of states (8 atoms, 108 k-points, 864-point k-mesh for the density of states): 30 s on 16 vCPUs (AMD EPYC).", "Together these used 44 vCPU-minutes."]}}